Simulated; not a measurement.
{"molecule": "GaMe3(NCMe)", "what": "The cross section and rate for the ionisation of (acetonitrile)trimethylgallium by electrons, with its polarisability, in the gas", "formula": "C5H12GaN", "ligands": {"Me": "methyl", "NCMe": "acetonitrile"}, "about": "Each species is calculated as one molecule in vacuum, in its lowest form found. Molecules are chosen to fill series, and some have never been made.", "series": ["The ions of MMe3(NCMe), in the gas", "The ions of Ga(NCMe)X3, in the gas", "The ions of GaMe3L (L neutral), in the gas"], "method": {"structure": "The lowest form found of the neutral, a singlet, from starts that the learned potential OrbMol-v2 proposed. It was relaxed in ωB97X-D3(BJ), in PySCF.", "cross_section": "The binary-encounter-Bethe (BEB) model of Kim and Rudd (Phys. Rev. A 50, 3954), a formula with no fitted constant, on the binding and kinetic energies of Hartree–Fock orbitals from PySCF 2.15.1. Those are in def2-TZVP. The level with the largest share (100%) of the orbital that ωB97X-D3(BJ)'s ion lacks is moved to ωB97M-V's vertical ionisation energy, as is any that lies above that, and the others keep Hartree–Fock's energies, which are often too deep. The rates depend strongly on those levels, so they're rougher than the peak. It's the total over all the ions that a collision gives, but leaves out excitation followed by autoionisation. Orbitals of like energies are listed together. Atoms beyond Ne have that basis uncontracted, and SBKJC core potentials, after Huo and Kim (Chem. Phys. Lett. 319, 576). Ionisation from those cores is left out.", "on_G₀W₀'s_levels": "The same sum, on ωB97X-D3(BJ)'s orbitals in that basis, with their binding energies from PySCF's G₀W₀ (density-fitted, by analytic continuation), and with no level moved. Each estimates a band of the photoelectron spectrum, without spin–orbit coupling, though beyond about 20 eV a real band often breaks up into satellites. Levels that DFT puts deeper than 40 eV only keep DFT's energies, and are marked so. A level's make-up is Löwdin's, in the free atoms' orbitals.", "dipole_and_polarisability": "ωB97M-V without its VV10 term, in PySCF, with all electrons in x2c-TZVPPall and diffuse functions. The polarisability is the electronic part alone, from the dipole in small static fields."}, "checks_against_measurements": ["On 13 measured peak cross sections of main-group molecules (etchants, CO2 and halides of Si, Ga, Ge and Sn), BEB on Hartree–Fock's levels is off by a mean of 1.54 Å² (20.6%), and it misses the limits that were set beforehand (20% in values, 50% in their differences, and 85% of those with the right sign). Its mean signed error is -9.8%, and its largest is 3.71 Å². Its differences between related molecules are 38% off, and 10 of the 11 that are clearly not zero have the right sign. On those 13, BEB on G₀W₀'s levels is off by 22.7%, and misses the limits too. On 7 more (alcohols, oxides of nitrogen and C2H2), which are too few to judge, the two are off by 12.5% and 20.6%, or 16.1% and 19.5% with a rough value for SiMe4.", "The rates, and the cross sections away from the peak, aren't checked.", "On 240 measured photoelectron bands up to 20 eV, of 50 small closed-shell molecules with no metal (matched in order), G₀W₀ is off by a mean of 0.24 eV (1.6%) and at most 1.0 eV, which passes the limit of 3% that was set beforehand. On 58 measured first bands of closed shells, many with heavy atoms, G₀W₀ is off by a mean of 0.15 eV (1.3%) and at most 0.5 eV, which passes the limit of 3% that was set beforehand. Radicals' aren't checked.", "On 16 measured polarisabilities (of hydrides, halides, three metallocenes and OsO4), ωB97M-V is off by a mean of 0.31 Å³ (3.6%), which passes the limit of 6% that was set beforehand, as do its trends. It had no case like this one, so this counts as unchecked."], "vertical_ionisation_energy_eV": {"ωB97M-V": 8.59, "PBE0-D3(BJ)": 8.34, "r²SCAN-D4": 8.18, "B2GP-PLYP-D3(BJ)": 8.54, "CCSD(T)": 8.69}, "Hartree–Fock_orbitals_[binding_eV,kinetic_eV,electrons]": [[9.4, 34.9, 4, "moved to the ionisation energy"], [12.8, 33.2, 2], [13.4, 27.0, 6], [13.8, 26.9, 4], [13.9, 24.0, 2], [14.2, 34.6, 4], [17.9, 26.8, 4], [17.9, 46.2, 2], [20.1, 42.5, 2], [23.6, 38.1, 4], [24.2, 33.7, 2], [29.2, 40.2, 2], [30.0, 346.9, 10], [34.7, 61.0, 2], [121.1, 166.7, 6], [177.1, 88.6, 2], [305.5, 435.9, 10], [425.0, 602.0, 2]], "BEB_cross_section_Å²": {"10 eV": 0.515, "12 eV": 1.24, "15 eV": 2.95, "20 eV": 7.02, "30 eV": 12.9, "50 eV": 17.8, "70 eV": 18.9, "100 eV": 18.3, "200 eV": 14.6, "500 eV": 8.75, "1000 eV": 5.38}, "its_peak": {"eV": 74, "Å²": 18.9}, "BEB_rate_coefficient_for_Maxwellian_electrons_m³_per_s": {"kT = 2 eV": {"value": 6.7e-16, "with_the_methods'_highest_and_lowest_ionisation_energies": [6.4e-16, 8.5e-16]}, "kT = 3 eV": {"value": 4.5e-15, "with_the_methods'_highest_and_lowest_ionisation_energies": [4.4e-15, 5.3e-15]}, "kT = 5 eV": {"value": 2.7e-14, "with_the_methods'_highest_and_lowest_ionisation_energies": [2.6e-14, 2.9e-14]}, "kT = 10 eV": {"value": 1.3e-13, "with_the_methods'_highest_and_lowest_ionisation_energies": [1.3e-13, 1.4e-13]}}, "on_G₀W₀'s_levels": {"G₀W₀_levels_[binding_eV,kinetic_eV,electrons,make-up]": [[8.8, 37.5, 4, "73% C 2p"], [11.9, 38.6, 2, "52% C 2p"], [12.7, 27.5, 6, "57% C 2p, 39% H 1s"], [13.0, 26.1, 6, "58% C 2p, 34% H 1s"], [13.7, 38.1, 4, "47% N 2p, 39% C 2p"], [15.8, 46.4, 2, "46% N 2p, 22% C 2p"], [17.0, 27.5, 4, "63% C 2p, 26% H 1s"], [18.4, 42.2, 2, "50% C 2p"], [20.7, 51.7, 4, "47% C 2s, 38% H 1s"], [21.2, 42.3, 2, "48% C 2s, 36% H 1s"], [24.1, 341.0, 10, "96% Ga 3d"], [25.9, 40.0, 2, "47% C 2s, 24% C 2p"], [29.8, 61.7, 2, "42% N 2s, 29% C 2s"], [103.3, 165.6, 6, "100% Ga 3p", "DFT's"], [154.2, 87.9, 2, "99% Ga 3s", "DFT's"], [279.5, 435.4, 10, "99% C 1s", "DFT's"], [393.5, 601.3, 2, "99% N 1s", "DFT's"]], "BEB_cross_section_Å²": {"10 eV": 0.388, "12 eV": 1.05, "15 eV": 3.29, "20 eV": 7.73, "30 eV": 14.2, "50 eV": 19.3, "70 eV": 20.4, "100 eV": 19.8, "200 eV": 15.8, "500 eV": 9.48, "1000 eV": 5.85}, "its_peak": {"eV": 73, "Å²": 20.4}, "BEB_rate_coefficient_for_Maxwellian_electrons_m³_per_s": {"kT = 2 eV": 6.4e-16, "kT = 3 eV": 4.7e-15, "kT = 5 eV": 2.9e-14, "kT = 10 eV": 1.4e-13}, "agreement": "Its first level, at 8.81 eV, is 2% above ωB97M-V's vertical ionisation energy without its spin–orbit shift. Its peak is 8% above that on Hartree–Fock's levels, and its rate at kT = 3 eV is 3% above theirs."}, "in_ωB97M-V": {"dipole_moment_D": 7.04, "mean_polarisability_Å³": 15.1}, "atoms_in_ωB97X-D3(BJ)_Å": "Ga 0.000 0.000 0.000; C 1.510 -0.991 -0.828; H 1.747 -1.892 -0.237; H 1.271 -1.327 -1.850; H 2.427 -0.382 -0.873; C -1.844 -0.686 -0.270; H -2.606 0.076 -0.037; H -2.034 -1.548 0.393; H -2.009 -1.031 -1.304; C 0.366 1.123 1.597; H 1.309 1.686 1.499; H -0.445 1.844 1.789; H 0.457 0.491 2.497; C -0.223 3.615 -3.217; C -0.153 2.521 -2.250; N -0.098 1.664 -1.493; H 0.583 3.507 -3.956; H -1.194 3.591 -3.731; H -0.111 4.576 -2.695", "run_times": ["ωB97X-D3(BJ) relaxations of a neutral species, with its vibrations, and its single points in four functionals and with spin–orbit coupling, and its ions at that structure, its Hartree–Fock orbitals and its dipole in small fields, in PySCF (19 atoms): 724 s on 8 vCPUs (Intel Xeon).", "ωB97X-D3(BJ) single points of a neutral and its cation, with the neutral's Hartree–Fock orbitals and G0W0 levels, in PySCF (19 atoms): 184 s on 8 vCPUs (AMD EPYC)."]}